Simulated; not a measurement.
{"formula": "Ca2Sn", "space_group": "Pnma", "property": "point defect", "of": {"defect": "N on Sn's site"}, "method": {"name": "DD-RSH-CAM supercell at one k-point, with the atoms held where r²SCAN left them after a search in PBEsol, and corrected for its size", "program": "VASP 6.6.1, with our DFT code for the band gap and the permittivities, our DFT code for the step to the valence-band top, and pydefect 0.10.1 for the correction", "known_error": "Seventeen donors' levels were 0.19 eV from measured ones on average, but the six deeper than 0.1 eV were 0.4 off and the worst 1.7. Any check of this hybrid's levels against measurement, here or in the notes, used r²SCAN's step from the supercell's highest filled level to the valence-band top. None was repeated with the hybrid's own step, which is used here. That step is calculated in our DFT code, and is taken to be the same in VASP."}, "notes": ["Those differ slightly, which adds to the error of any difference between the runs, and can by itself fail a check.", "Charges from +1 to −1 were calculated, in a supercell of 48 atoms whose images lie 12.4 Å apart. There, at one mean-value k-point, away from Γ, VASP relaxed 14 defect structures with PBEsol, and then, with r²SCAN, the best at each charge that the defect held. A relaxation stops, often at its first step in the second functional, once it is predicted to gain under 4 meV more in the first or 8 meV in the second, and that gain is counted. One that runs out of steps may have up to 50 meV left. The size correction (after Kumagai and Oba) uses a static permittivity of 22 to 26 by axis, from our DFT code's perturbation theory with r²SCAN. That functional gives this crystal a direct gap of only 0.31 eV, so the permittivity is a rough one, from a coarse k-mesh that avoids the points of high symmetry."], "caution": "Some of these results are doubtful; see the notes after them.", "structure": {"cell": {"a": 7.926, "b": 5.067, "c": 9.532}, "sites": [["Ca", "4c", 0.0216, 0.25, 0.1839], ["Ca", "4c", 0.1574, 0.25, 0.5715], ["Sn", "4c", 0.2508, 0.25, 0.8921]], "relaxed_in": "r²SCAN", "starting_structure": "a calculated one from the Materials Project"}, "values": {"host_band_gap_eV": 0.33, "stable_charges": [1, 0], "transition_levels": [{"charges": "+1/0", "above_valence_band_eV": 0.12, "below_conduction_band_eV": 0.2}]}, "ground_state": {"method": "r²SCAN", "program": "our DFT code", "energy_above_hull_meV_per_atom": 0, "magnetic_order": "none"}, "notes_on_the_results": {"notes": ["VASP then ran DD-RSH-CAM on three of the defect's structures and on the perfect cell, with the atoms held. Those are the states that were stable in r²SCAN or might become so, and the hybrid hasn't tested any other charge. The valence-band top is the perfect cell's highest level, moved by DD-RSH-CAM's own step from its k-point to the true top, and the gap of 0.3 eV is DD-RSH-CAM's by our DFT code. These values leave out spin–orbit coupling, which hardly changes the ground state's gap. The step from the perfect cell's highest filled level to the valence-band top is 0.22 eV, by two DD-RSH-CAM runs in our DFT code on r²SCAN's structures: the perfect supercell at its one k-point, and the crystal's own cell on a k-mesh. Having only one k-point shifts that level, usually downwards through the exact exchange, and counting the step from it cancels that error. DD-RSH-CAM's share of exact exchange falls from 100% at short range to 7% at long range, which is the inverse of the crystal's electronic permittivity, and is half way between at 0.4 Å.", "As the Fermi level rises through the gap, the defect's charge goes from +1 to 0. (+1/0) lies 0.12 eV above the valence-band top and 0.20 eV below the conduction-band bottom. No negative state was found to be stable in the gap (though the crossing (0/−1) lies only 0.15 eV inside the conduction band).", "Counting from the valence-band top, the study from r²SCAN's energies, in HSE06's gap of 0.4 eV, has (+1/0) at 0.14 eV. That puts (+1/0) 0.26 eV below HSE06's conduction-band bottom.", "At a charge of +1, it has 5 Ca at 2.34 to 2.39 Å, where Sn had 9 Ca at 3.14 to 3.69 Å (of which 5 Ca are now 4.91 to 5.09 Å away), and lies 2.0 Å off the site. At a charge of 0, with one unpaired electron, it has 5 Ca at 2.31 to 2.37 Å, where Sn had 9 Ca at 3.14 to 3.69 Å (of which 5 Ca are now 4.91 to 5.12 Å away), and lies 2.1 Å off the site.", "Not every starting structure settled in the search for a distortion that traps an electron at a charge of +1, so a lower state at a charge of 0 may have been missed.", "At a charge of +1 and 0 it has moved so far that it is really an interstitial beside a vacancy. Only the nearest neighbours are listed, so longer bonds may be left out.", "The remaining notes are on the crystal's structure and ground state.", "In r²SCAN, a gap as narrow as this crystal's is often half the real one, or less."]}, "run_times": {"this_property": ["Our DFT code, r²SCAN DFPT permittivity and Born charges with their ground state (12 atoms, 108 k-points, further k-points of its own for the field's response): 75 s on 16 vCPUs (AMD EPYC).", "Our DFT code, RPA@r²SCAN dielectric matrix at one q-point with its ground state (12 atoms, 2 k-points, 1,597 empty bands, 150 eV screening cutoff): 59 s on 16 vCPUs (AMD EPYC).", "Our DFT code, DD-RSH-CAM single point (12 atoms, 54 k-points): 4.9 min on 16 vCPUs (AMD EPYC).", "Our DFT code, DD-RSH-CAM's screened stand-in single point with band energies (12 atoms, 54 k-points, bands at 3 k-points): 4.3 min on 16 vCPUs (AMD EPYC).", "Our DFT code, r²SCAN single point (12 atoms, 45 k-points): 11 s on 4 vCPUs (AMD EPYC).", "Our DFT code, HSE06 single point with band energies (12 atoms, 54 k-points, bands at 3 k-points): 4.5 min on 16 vCPUs (AMD EPYC).", "Our DFT code, r²SCAN single point with band energies (12 atoms, 54 k-points, bands at 4 k-points): 12 s on 4 vCPUs (AMD EPYC).", "Our DFT code, r²SCAN DFPT permittivity and Born charges with their ground state (12 atoms, 45 k-points): 3.5 min on 16 vCPUs (AMD EPYC).", "Our DFT code, r²SCAN DFPT Γ-point phonons with their ground state (12 atoms, 45 k-points): 17 min on 16 vCPUs (AMD EPYC).", "pydefect, finite-size charge corrections, 14 runs: 2 to 3 s each on 4 vCPUs (AMD EPYC), summing to 30 s.", "Our DFT code, DD-RSH-CAM single point of the perfect supercell for the step to the valence-band top (48 atoms, 1 k-point): 23 s on 16 vCPUs (Intel Xeon).", "Our DFT code, DD-RSH-CAM single point with band edges for the step to the valence-band top (12 atoms, 60 k-points): 20 s on 16 vCPUs (Intel Xeon).", "Its runs, timed or not, include those on the perfect crystal, and the semilocal search for the defect's structures."]}}